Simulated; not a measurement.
{"material": "amorphous Al₀.₈Ca₀.₂O₁.₄ on GaN", "family": "amorphous insulators on GaN and silicon carbide", "design": {"channel": "GaN", "host": "Al", "guest": "Ca", "share": 0.2, "nitrogen": 0}, "what": "one periodic stack of amorphous Al₀.₈Ca₀.₂O₁.₄ and GaN(0001), with two interfaces", "formula": "Al44Ca11Ga120H18N120O86", "method": "Quenched from the melt with the learned potential PET-MAD, and partly relaxed in r²SCAN with the channel's inner planes held. The barriers use this stack's line-up, HSE06 edges for the channel, and dielectric-dependent PBE0 edges for the vibrating glass. The channel is two mirrored halves, whose backs are capped with hydrogen and face each other across a gap.", "check_against_measurements": {"summary": "Barriers for holes were compared with 18 photoemission values from three groups, mostly of simple oxides on GaN. A change of insulator within one group's values was 0.63 eV off, against 1.03 eV for predicting no change, but among the metal oxides alone it was hardly better than predicting no change. Barriers for electrons failed the same check (1.6 eV off, no better than no change), and oxynitrides, the interface's own dipole and the other properties are unchecked.", "properties": {"barrier for holes": {"bar": "missed, with an error in a change of 0.63 eV, where 0.5 was allowed and predicting no change gives 1.03", "least_change_taken_as_resolved": "0.65 eV"}}, "failed": {"barrier for electrons": "an error in a change of 1.63 eV, against a bar of 0.50 and 1.60 for predicting no change"}}, "known_limit": "Against 12 measured cases on GaN and SiC, ten of this method's conduction edges were within about 0.8 eV, as often high as low. MgO's was about 3 eV too low, and that of an oxide of Al and Ti 1.5 eV too high. So a change in the barrier for electrons between insulators was no better than predicting none.", "caveats": ["By our own rule, a cell is partly crystallised if its cations' strongest Bragg peak is over half a perfect crystal's. Glassy ones have 0.15 to 0.4 of it, and some lie between.", "The hybrid's gaps of these glasses can miss those of real films by about 2 eV either way. Silica's is 9.9 eV against a measured 8.9 (Afanas'ev and Stesmans, 2000), and MgO's barriers on GaN are 2.3 eV for holes and 0.1 for electrons, against a measured 1.2 and 2.8 (Supardan and colleagues, 2019)."], "against_photoemission": "This very pair wasn't compared. In the check's Al₂O₃ on GaN, the insulator's conduction edge over the channel's valence edge is 0.13 eV above the median of 3 series of measurements (whose values span 0.8 eV), and the barrier for holes is within 0.1 eV of the median of 2 series of measurements (whose values span 0.8 eV). This design may miss by another amount.", "quench_ps": 13.8, "partly_crystallised": false, "strongest_bragg_peak_of_the_cations": 0.135, "barriers_ev": {"electrons": 3.67, "holes": 0.167}, "r2scan_gap_at_one_k_point_ev": 1.013, "largest_force_left_ev_angstrom": 0.069, "structure_from_learned_potential": {"lattice_angstrom": [[9.567, 5.524, 0.0], [-9.567, 5.524, 0.0], [0.0, 0.0, 48.394]], "sites_fractional": [["Ga", 0.0037, 0.5036, 0.5798], ["Ga", 0.1664, 0.8269, 0.5773], ["Ga", 0.9997, 0.9998, 0.5794], ["Ga", 0.1605, 0.3349, 0.5802], ["Ga", 0.3385, 0.6691, 0.5776], ["Ga", 0.3316, 0.166, 0.5793], ["Ga", 0.4903, 0.4893, 0.5834], ["Ga", 0.6727, 0.8306, 0.5808], ["Ga", 0.4999, 0.9943, 0.5725], ["Ga", 0.672, 0.3301, 0.5823], ["Ga", 0.8305, 0.6649, 0.5731], ["Ga", 0.8292, 0.1589, 0.5822], ["N", 0.1706, 0.6666, 0.5644], ["N", 0.3333, 0.9991, 0.5661], ["N", 0.1658, 0.1692, 0.5663], ["N", 0.3315, 0.4974, 0.5668], ["N", 0.5102, 0.8339, 0.5645], ["N", 0.5038, 0.3308, 0.5685], ["N", 0.658, 0.6557, 0.5671], ["N", 0.8346, 0.999, 0.5663], ["N", 0.6667, 0.1629, 0.5665], ["N", 0.8348, 0.4997, 0.5666], ["N", 0.0002, 0.8312, 0.5657], ["N", 0.9918, 0.3291, 0.5676], ["Ga", 0.167, 0.6661, 0.5251], ["Ga", 0.3325, 0.0006, 0.525], ["Ga", 0.1662, 0.1676, 0.5261], ["Ga", 0.3331, 0.4989, 0.5264], ["Ga", 0.5015, 0.8321, 0.5246], ["Ga", 0.5014, 0.334, 0.5272], ["Ga", 0.6632, 0.665, 0.5259], ["Ga", 0.8332, 0.0004, 0.5264], ["Ga", 0.669, 0.1681, 0.5257], ["Ga", 0.8338, 0.4985, 0.5257], ["Ga", 0.0008, 0.8345, 0.525], ["Ga", 0.9989, 0.3322, 0.5267], ["N", 0.0, 0.5, 0.5129], ["N", 0.1667, 0.8333, 0.5129], ["N", 0.0, 0.0, 0.5129], ["N", 0.1667, 0.3333, 0.5129], ["N", 0.3333, 0.6667, 0.5129], ["N", 0.3333, 0.1667, 0.5129], ["N", 0.5, 0.5, 0.5129], ["N", 0.6667, 0.8333, 0.5129], ["N", 0.5, 0.0, 0.5129], ["N", 0.6667, 0.3333, 0.5129], ["N", 0.8333, 0.6667, 0.5129], ["N", 0.8333, 0.1667, 0.5129], ["Ga", 0.0, 0.5, 0.4724], ["Ga", 0.1667, 0.8333, 0.4724], ["Ga", 0.0, 0.0, 0.4724], ["Ga", 0.1667, 0.3333, 0.4724], ["Ga", 0.3333, 0.6667, 0.4724], ["Ga", 0.3333, 0.1667, 0.4724], ["Ga", 0.5, 0.5, 0.4724], ["Ga", 0.6667, 0.8333, 0.4724], ["Ga", 0.5, 0.0, 0.4724], ["Ga", 0.6667, 0.3333, 0.4724], ["Ga", 0.8333, 0.6667, 0.4724], ["Ga", 0.8333, 0.1667, 0.4724], ["N", 0.1667, 0.6667, 0.4592], ["N", 0.3333, 1.0, 0.4592], ["N", 0.1667, 0.1667, 0.4592], ["N", 0.3333, 0.5, 0.4592], ["N", 0.5, 0.8333, 0.4592], ["N", 0.5, 0.3333, 0.4592], ["N", 0.6667, 0.6667, 0.4592], ["N", 0.8333, 1.0, 0.4592], ["N", 0.6667, 0.1667, 0.4592], ["N", 0.8333, 0.5, 0.4592], ["N", 0.0, 0.8333, 0.4592], ["N", 1.0, 0.3333, 0.4592], ["Ga", 0.1667, 0.6667, 0.4188], ["Ga", 0.3333, 1.0, 0.4188], ["Ga", 0.1667, 0.1667, 0.4188], ["Ga", 0.3333, 0.5, 0.4188], ["Ga", 0.5, 0.8333, 0.4188], ["Ga", 0.5, 0.3333, 0.4188], ["Ga", 0.6667, 0.6667, 0.4188], ["Ga", 0.8333, 1.0, 0.4188], ["Ga", 0.6667, 0.1667, 0.4188], ["Ga", 0.8333, 0.5, 0.4188], ["Ga", 0.0, 0.8333, 0.4188], ["Ga", 1.0, 0.3333, 0.4188], ["N", 0.0, 0.5, 0.4055], ["N", 0.1667, 0.8333, 0.4055], ["N", 0.0, 0.0, 0.4055], ["N", 0.1667, 0.3333, 0.4055], ["N", 0.3333, 0.6667, 0.4055], ["N", 0.3333, 0.1667, 0.4055], ["N", 0.5, 0.5, 0.4055], ["N", 0.6667, 0.8333, 0.4055], ["N", 0.5, 0.0, 0.4055], ["N", 0.6667, 0.3333, 0.4055], ["N", 0.8333, 0.6667, 0.4055], ["N", 0.8333, 0.1667, 0.4055], ["Ga", 0.0, 0.5, 0.3651], ["Ga", 0.1667, 0.8333, 0.3651], ["Ga", 0.0, 0.0, 0.3651], ["Ga", 0.1667, 0.3333, 0.3651], ["Ga", 0.3333, 0.6667, 0.3651], ["Ga", 0.3333, 0.1667, 0.3651], ["Ga", 0.5, 0.5, 0.3651], ["Ga", 0.6667, 0.8333, 0.3651], ["Ga", 0.5, 0.0, 0.3651], ["Ga", 0.6667, 0.3333, 0.3651], ["Ga", 0.8333, 0.6667, 0.3651], ["Ga", 0.8333, 0.1667, 0.3651], ["N", 0.1667, 0.6667, 0.3519], ["N", 0.3333, 1.0, 0.3519], ["N", 0.1667, 0.1667, 0.3519], ["N", 0.3333, 0.5, 0.3519], ["N", 0.5, 0.8333, 0.3519], ["N", 0.5, 0.3333, 0.3519], ["N", 0.6667, 0.6667, 0.3519], ["N", 0.8333, 1.0, 0.3519], ["N", 0.6667, 0.1667, 0.3519], ["N", 0.8333, 0.5, 0.3519], ["N", 0.0, 0.8333, 0.3519], ["N", 1.0, 0.3333, 0.3519], ["H", 0.3333, 1.0, 0.3308], ["H", 0.1667, 0.1667, 0.3308], ["H", 0.3333, 0.5, 0.3308], ["H", 0.5, 0.8333, 0.3308], ["H", 0.6667, 0.6667, 0.3308], ["H", 0.6667, 0.1667, 0.3308], ["H", 0.8333, 0.5, 0.3308], ["H", 0.0, 0.8333, 0.3308], ["H", 1.0, 0.3333, 0.3308], ["Ga", 0.9996, 0.5009, 0.0011], ["Ga", 0.1692, 0.8358, 0.0014], ["Ga", 0.0106, 0.0076, 0.0025], ["Ga", 0.173, 0.3392, 0.0022], ["Ga", 0.3335, 0.6703, 0.0005], ["Ga", 0.346, 0.1733, 0.0008], ["Ga", 0.505, 0.5109, 0.0011], ["Ga", 0.6725, 0.843, 0.0006], ["Ga", 0.5018, 0.0012, 0.997], ["Ga", 0.6708, 0.337, 0.9998], ["Ga", 0.8387, 0.6776, 0.0009], ["Ga", 0.8379, 0.1693, 0.9989], ["N", 0.1674, 0.6682, 0.0138], ["N", 0.3371, 0.003, 0.0127], ["N", 0.1779, 0.1745, 0.0142], ["N", 0.3376, 0.5071, 0.0142], ["N", 0.5016, 0.8361, 0.0125], ["N", 0.5074, 0.3432, 0.0129], ["N", 0.6717, 0.6747, 0.0137], ["N", 0.8412, 0.005, 0.0137], ["N", 0.6682, 0.1684, 0.0122], ["N", 0.8347, 0.5063, 0.0127], ["N", 0.0052, 0.8383, 0.0146], ["N", 0.0036, 0.3364, 0.0132], ["Ga", 0.1669, 0.6666, 0.0541], ["Ga", 0.3343, 0.0003, 0.0535], ["Ga", 0.1685, 0.1677, 0.0543], ["Ga", 0.3341, 0.5013, 0.0543], ["Ga", 0.5001, 0.834, 0.0533], ["Ga", 0.5013, 0.3349, 0.0537], ["Ga", 0.6675, 0.6679, 0.0539], ["Ga", 0.8342, 0.0007, 0.0539], ["Ga", 0.6665, 0.1662, 0.0529], ["Ga", 0.8331, 0.5008, 0.0536], ["Ga", 0.0007, 0.8337, 0.0545], ["Ga", 0.9999, 0.3331, 0.0538], ["N", 0.0, 0.5, 0.0669], ["N", 0.1667, 0.8333, 0.0669], ["N", 0.0, 0.0, 0.0669], ["N", 0.1667, 0.3333, 0.0669], ["N", 0.3333, 0.6667, 0.0669], ["N", 0.3333, 0.1667, 0.0669], ["N", 0.5, 0.5, 0.0669], ["N", 0.6667, 0.8333, 0.0669], ["N", 0.5, 0.0, 0.0669], ["N", 0.6667, 0.3333, 0.0669], ["N", 0.8333, 0.6667, 0.0669], ["N", 0.8333, 0.1667, 0.0669], ["Ga", 0.0, 0.5, 0.1073], ["Ga", 0.1667, 0.8333, 0.1073], ["Ga", 0.0, 0.0, 0.1073], ["Ga", 0.1667, 0.3333, 0.1073], ["Ga", 0.3333, 0.6667, 0.1073], ["Ga", 0.3333, 0.1667, 0.1073], ["Ga", 0.5, 0.5, 0.1073], ["Ga", 0.6667, 0.8333, 0.1073], ["Ga", 0.5, 0.0, 0.1073], ["Ga", 0.6667, 0.3333, 0.1073], ["Ga", 0.8333, 0.6667, 0.1073], ["Ga", 0.8333, 0.1667, 0.1073], ["N", 0.1667, 0.6667, 0.1206], ["N", 0.3333, 1.0, 0.1206], ["N", 0.1667, 0.1667, 0.1206], ["N", 0.3333, 0.5, 0.1206], ["N", 0.5, 0.8333, 0.1206], ["N", 0.5, 0.3333, 0.1206], ["N", 0.6667, 0.6667, 0.1206], ["N", 0.8333, 1.0, 0.1206], ["N", 0.6667, 0.1667, 0.1206], ["N", 0.8333, 0.5, 0.1206], ["N", 0.0, 0.8333, 0.1206], ["N", 1.0, 0.3333, 0.1206], ["Ga", 0.1667, 0.6667, 0.161], ["Ga", 0.3333, 1.0, 0.161], ["Ga", 0.1667, 0.1667, 0.161], ["Ga", 0.3333, 0.5, 0.161], ["Ga", 0.5, 0.8333, 0.161], ["Ga", 0.5, 0.3333, 0.161], ["Ga", 0.6667, 0.6667, 0.161], ["Ga", 0.8333, 1.0, 0.161], ["Ga", 0.6667, 0.1667, 0.161], ["Ga", 0.8333, 0.5, 0.161], ["Ga", 0.0, 0.8333, 0.161], ["Ga", 1.0, 0.3333, 0.161], ["N", 0.0, 0.5, 0.1742], ["N", 0.1667, 0.8333, 0.1742], ["N", 0.0, 0.0, 0.1742], ["N", 0.1667, 0.3333, 0.1742], ["N", 0.3333, 0.6667, 0.1742], ["N", 0.3333, 0.1667, 0.1742], ["N", 0.5, 0.5, 0.1742], ["N", 0.6667, 0.8333, 0.1742], ["N", 0.5, 0.0, 0.1742], ["N", 0.6667, 0.3333, 0.1742], ["N", 0.8333, 0.6667, 0.1742], ["N", 0.8333, 0.1667, 0.1742], ["Ga", 0.0, 0.5, 0.2147], ["Ga", 0.1667, 0.8333, 0.2147], ["Ga", 0.0, 0.0, 0.2147], ["Ga", 0.1667, 0.3333, 0.2147], ["Ga", 0.3333, 0.6667, 0.2147], ["Ga", 0.3333, 0.1667, 0.2147], ["Ga", 0.5, 0.5, 0.2147], ["Ga", 0.6667, 0.8333, 0.2147], ["Ga", 0.5, 0.0, 0.2147], ["Ga", 0.6667, 0.3333, 0.2147], ["Ga", 0.8333, 0.6667, 0.2147], ["Ga", 0.8333, 0.1667, 0.2147], ["N", 0.1667, 0.6667, 0.2279], ["N", 0.3333, 1.0, 0.2279], ["N", 0.1667, 0.1667, 0.2279], ["N", 0.3333, 0.5, 0.2279], ["N", 0.5, 0.8333, 0.2279], ["N", 0.5, 0.3333, 0.2279], ["N", 0.6667, 0.6667, 0.2279], ["N", 0.8333, 1.0, 0.2279], ["N", 0.6667, 0.1667, 0.2279], ["N", 0.8333, 0.5, 0.2279], ["N", 0.0, 0.8333, 0.2279], ["N", 1.0, 0.3333, 0.2279], ["H", 0.3333, 1.0, 0.249], ["H", 0.1667, 0.1667, 0.249], ["H", 0.3333, 0.5, 0.249], ["H", 0.5, 0.8333, 0.249], ["H", 0.6667, 0.6667, 0.249], ["H", 0.6667, 0.1667, 0.249], ["H", 0.8333, 0.5, 0.249], ["H", 0.0, 0.8333, 0.249], ["H", 1.0, 0.3333, 0.249], ["O", 0.5119, 0.5652, 0.9636], ["O", 0.5608, 0.8478, 0.8407], ["Al", 0.3082, 0.6403, 0.775], ["O", 0.9871, 0.5018, 0.9625], ["O", 0.9001, 0.9888, 0.9215], ["O", 0.8788, 0.0994, 0.8191], ["O", 0.9251, 0.34, 0.659], ["O", 0.7961, 0.3097, 0.8181], ["Al", 0.6765, 0.7047, 0.9479], ["O", 0.9238, 0.5023, 0.7745], ["O", 0.6549, 0.9063, 0.6605], ["Al", 0.7834, 0.013, 0.9412], ["Ca", 0.7224, 0.8883, 0.8006], ["Al", 0.2885, 0.3027, 0.6329], ["O", 0.8558, 0.34, 0.9123], ["Al", 0.2485, 0.8867, 0.6824], ["Al", 0.539, 0.9206, 0.7439], ["O", 0.8083, 0.5478, 0.9237], ["Al", 0.7229, 0.1842, 0.8998], ["O", 0.4165, 0.2353, 0.736], ["O", 0.5654, 0.1718, 0.9157], ["O", 0.962, 0.2513, 0.7722], ["O", 0.6613, 0.6857, 0.913], ["Al", 0.7205, 0.6215, 0.8433], ["O", 0.8904, 0.1981, 0.7155], ["O", 0.7085, 0.8165, 0.6166], ["Al", 0.1281, 0.2341, 0.8515], ["Al", 0.7611, 0.2328, 0.6412], ["Al", 0.1288, 0.512, 0.8346], ["O", 0.4402, 0.7383, 0.747], ["Al", 0.6721, 0.5388, 0.9039], ["O", 0.4165, 0.6544, 0.6905], ["Al", 0.0825, 0.435, 0.6389], ["Al", 0.2396, 0.6059, 0.6903], ["O", 0.1224, 0.0767, 0.7129], ["O", 0.2055, 0.189, 0.9161], ["O", 0.1971, 0.9516, 0.757], ["Ca", 0.9406, 0.5478, 0.8811], ["O", 0.6735, 0.3426, 0.961], ["Al", 0.8032, 0.4311, 0.7452], ["Al", 0.0427, 0.4325, 0.7747], ["O", 0.473, 0.3949, 0.786], ["O", 0.1454, 0.9459, 0.6639], ["O", 0.3809, 0.7322, 0.6127], ["O", 0.3016, 0.3118, 0.8645], ["O", 0.3721, 0.2, 0.9611], ["O", 0.3389, 0.0182, 0.7049], ["O", 0.1815, 0.8408, 0.6158], ["O", 0.6775, 0.6941, 0.7761], ["Al", 0.321, 0.9423, 0.781], ["O", 0.8459, 0.1577, 0.9623], ["O", 0.0764, 0.0213, 0.9657], ["O", 0.1559, 0.1887, 0.8186], ["O", 0.3226, 0.4823, 0.9143], ["O", 0.3647, 0.9071, 0.9019], ["O", 0.9989, 0.5598, 0.8353], ["O", 0.5664, 0.9647, 0.7082], ["Al", 0.8173, 0.17, 0.7494], ["O", 0.172, 0.5276, 0.75], ["O", 0.9044, 0.4673, 0.7155], ["O", 0.8082, 0.119, 0.6205], ["O", 0.7298, 0.3266, 0.6164], ["Al", 0.4958, 0.9915, 0.9256], ["Al", 0.8578, 0.2235, 0.8374], ["O", 0.5057, 0.3817, 0.9138], ["O", 0.7568, 0.1471, 0.8674], ["O", 0.6647, 0.0125, 0.9163], ["O", 0.6705, 0.7294, 0.7186], ["Al", 0.4881, 0.6487, 0.7224], ["O", 0.2515, 0.761, 0.7828], ["O", 0.0314, 0.0716, 0.8693], ["O", 0.155, 0.3418, 0.6194], ["O", 0.3199, 0.0111, 0.8139], ["Ca", 0.5033, 0.6778, 0.6457], ["Al", 0.0142, 0.8518, 0.9491], ["Al", 0.1847, 0.8315, 0.899], ["Ca", 0.379, 0.2405, 0.8199], ["O", 0.0855, 0.903, 0.9158], ["O", 0.2898, 0.1504, 0.6169], ["Al", 0.267, 0.0792, 0.7293], ["Ca", 0.1749, 0.3117, 0.73], ["O", 0.7448, 0.5484, 0.8133], ["Al", 0.5442, 0.9658, 0.6721], ["O", 0.6301, 0.1471, 0.6656], ["O", 0.1261, 0.7917, 0.9639], ["O", 0.0434, 0.3379, 0.85], ["O", 0.5451, 0.5774, 0.8352], ["Al", 0.2088, 0.1858, 0.9517], ["O", 0.1307, 0.4292, 0.6966], ["O", 0.4378, 0.6416, 0.7978], ["O", 0.1093, 0.1371, 0.7621], ["O", 0.7167, 0.9892, 0.7549], ["O", 0.2832, 0.6284, 0.9622], ["O", 0.2217, 0.3421, 0.9649], ["O", 0.4667, 0.0074, 0.7599], ["Al", 0.7506, 0.6855, 0.745], ["O", 0.4428, 0.4567, 0.6208], ["O", 0.3653, 0.8753, 0.6577], ["O", 0.4137, 0.4797, 0.7352], ["Al", 0.4502, 0.6704, 0.8344], ["Al", 0.1411, 0.6491, 0.9484], ["O", 0.1639, 0.4904, 0.8008], ["Al", 0.0195, 0.134, 0.7938], ["O", 0.8431, 0.7366, 0.9636], ["Al", 0.8097, 0.9673, 0.6385], ["O", 0.2156, 0.5916, 0.6539], ["O", 0.4687, 0.9757, 0.9607], ["Al", 0.251, 0.7363, 0.6321], ["O", 0.6832, 0.8566, 0.9619], ["Al", 0.4963, 0.3978, 0.7503], ["Al", 0.8359, 0.4259, 0.9404], ["O", 0.9321, 0.7898, 0.7433], ["Al", 0.951, 0.3578, 0.6973], ["O", 0.7261, 0.5265, 0.8713], ["Al", 0.5238, 0.2706, 0.9381], ["O", 0.2898, 0.6326, 0.8486], ["Ca", 0.7481, 0.9264, 0.8709], ["O", 0.8171, 0.8001, 0.8466], ["O", 0.7185, 0.253, 0.7488], ["O", 0.1405, 0.8255, 0.865], ["Al", 0.1011, 0.0757, 0.6775], ["O", 0.1151, 0.6639, 0.9142], ["Ca", 0.0958, 0.7002, 0.7422], ["Al", 0.3391, 0.3514, 0.8989], ["O", 0.9529, 0.9415, 0.7926], ["Ca", 0.0445, 0.9158, 0.8347], ["Ca", 0.7809, 0.9575, 0.704], ["Al", 0.8573, 0.4826, 0.8112], ["Al", 0.556, 0.5658, 0.7976], ["O", 0.6855, 0.4958, 0.743], ["Ca", 0.5606, 0.172, 0.7141], ["Al", 0.3388, 0.5113, 0.9484], ["O", 0.0641, 0.5461, 0.615], ["O", 0.0025, 0.977, 0.6165], ["Ca", 0.3531, 0.8721, 0.8471], ["O", 0.2272, 0.2378, 0.6648], ["Al", 0.0342, 0.9511, 0.7608], ["Al", 0.0514, 0.0372, 0.9029], ["O", 0.1828, 0.7254, 0.6989], ["O", 0.9278, 0.0148, 0.6667], ["Al", 0.1531, 0.9778, 0.6286]]}, "structure_after_r2scan": {"lattice_angstrom": [[9.567, 5.524, 0.0], [-9.567, 5.524, 0.0], [0.0, 0.0, 48.394]], "sites_fractional": [["Ga", 0.0024, 0.5019, 0.5802], ["Ga", 0.1652, 0.8254, 0.5778], ["Ga", 0.0001, 0.9993, 0.5795], ["Ga", 0.159, 0.3342, 0.5804], ["Ga", 0.3373, 0.6684, 0.5784], ["Ga", 0.3312, 0.1653, 0.5794], ["Ga", 0.4887, 0.4887, 0.5835], ["Ga", 0.6715, 0.8301, 0.5813], ["Ga", 0.499, 0.9938, 0.5733], ["Ga", 0.6706, 0.3295, 0.5824], ["Ga", 0.8303, 0.6652, 0.574], ["Ga", 0.8269, 0.1572, 0.5827], ["N", 0.1695, 0.6654, 0.5646], ["N", 0.3323, 0.998, 0.5662], ["N", 0.1661, 0.1698, 0.5662], ["N", 0.3303, 0.4973, 0.5668], ["N", 0.5085, 0.833, 0.5649], ["N", 0.5027, 0.3304, 0.5683], ["N", 0.6577, 0.6557, 0.5674], ["N", 0.834, 0.9981, 0.5666], ["N", 0.6658, 0.1621, 0.5665], ["N", 0.8339, 0.4994, 0.5668], ["N", 0.9999, 0.83, 0.5654], ["N", 0.9901, 0.3275, 0.5676], ["Ga", 0.167, 0.6661, 0.5254], ["Ga", 0.3325, 0.0004, 0.5254], ["Ga", 0.1663, 0.1678, 0.5263], ["Ga", 0.3328, 0.499, 0.5267], ["Ga", 0.5014, 0.8322, 0.5251], ["Ga", 0.5011, 0.334, 0.5274], ["Ga", 0.6632, 0.6648, 0.5263], ["Ga", 0.8333, 0.0004, 0.5267], ["Ga", 0.6687, 0.1677, 0.5261], ["Ga", 0.8338, 0.4988, 0.5261], ["Ga", 0.0007, 0.8341, 0.5252], ["Ga", 0.9985, 0.3319, 0.527], ["N", 0.0, 0.5, 0.5129], ["N", 0.1667, 0.8333, 0.5129], ["N", 0.0, 0.0, 0.5129], ["N", 0.1667, 0.3333, 0.5129], ["N", 0.3333, 0.6667, 0.5129], ["N", 0.3333, 0.1667, 0.5129], ["N", 0.5, 0.5, 0.5129], ["N", 0.6667, 0.8333, 0.5129], ["N", 0.5, 0.0, 0.5129], ["N", 0.6667, 0.3333, 0.5129], ["N", 0.8333, 0.6667, 0.5129], ["N", 0.8333, 0.1667, 0.5129], ["Ga", 0.0, 0.5, 0.4724], ["Ga", 0.1667, 0.8333, 0.4724], ["Ga", 0.0, 0.0, 0.4724], ["Ga", 0.1667, 0.3333, 0.4724], ["Ga", 0.3333, 0.6667, 0.4724], ["Ga", 0.3333, 0.1667, 0.4724], ["Ga", 0.5, 0.5, 0.4724], ["Ga", 0.6667, 0.8333, 0.4724], ["Ga", 0.5, 0.0, 0.4724], ["Ga", 0.6667, 0.3333, 0.4724], ["Ga", 0.8333, 0.6667, 0.4724], ["Ga", 0.8333, 0.1667, 0.4724], ["N", 0.1667, 0.6667, 0.4592], ["N", 0.3333, 1.0, 0.4592], ["N", 0.1667, 0.1667, 0.4592], ["N", 0.3333, 0.5, 0.4592], ["N", 0.5, 0.8333, 0.4592], ["N", 0.5, 0.3333, 0.4592], ["N", 0.6667, 0.6667, 0.4592], ["N", 0.8333, 1.0, 0.4592], ["N", 0.6667, 0.1667, 0.4592], ["N", 0.8333, 0.5, 0.4592], ["N", 0.0, 0.8333, 0.4592], ["N", 1.0, 0.3333, 0.4592], ["Ga", 0.1667, 0.6667, 0.4188], ["Ga", 0.3333, 1.0, 0.4188], ["Ga", 0.1667, 0.1667, 0.4188], ["Ga", 0.3333, 0.5, 0.4188], ["Ga", 0.5, 0.8333, 0.4188], ["Ga", 0.5, 0.3333, 0.4188], ["Ga", 0.6667, 0.6667, 0.4188], ["Ga", 0.8333, 1.0, 0.4188], ["Ga", 0.6667, 0.1667, 0.4188], ["Ga", 0.8333, 0.5, 0.4188], ["Ga", 0.0, 0.8333, 0.4188], ["Ga", 1.0, 0.3333, 0.4188], ["N", 0.0, 0.5, 0.4055], ["N", 0.1667, 0.8333, 0.4055], ["N", 0.0, 0.0, 0.4055], ["N", 0.1667, 0.3333, 0.4055], ["N", 0.3333, 0.6667, 0.4055], ["N", 0.3333, 0.1667, 0.4055], ["N", 0.5, 0.5, 0.4055], ["N", 0.6667, 0.8333, 0.4055], ["N", 0.5, 0.0, 0.4055], ["N", 0.6667, 0.3333, 0.4055], ["N", 0.8333, 0.6667, 0.4055], ["N", 0.8333, 0.1667, 0.4055], ["Ga", 0.0, 0.5, 0.3651], ["Ga", 0.1667, 0.8333, 0.3651], ["Ga", 0.0, 0.0, 0.3651], ["Ga", 0.1667, 0.3333, 0.3651], ["Ga", 0.3333, 0.6667, 0.3651], ["Ga", 0.3333, 0.1667, 0.3651], ["Ga", 0.5, 0.5, 0.3651], ["Ga", 0.6667, 0.8333, 0.3651], ["Ga", 0.5, 0.0, 0.3651], ["Ga", 0.6667, 0.3333, 0.3651], ["Ga", 0.8333, 0.6667, 0.3651], ["Ga", 0.8333, 0.1667, 0.3651], ["N", 0.1667, 0.6667, 0.3519], ["N", 0.3333, 1.0, 0.3519], ["N", 0.1667, 0.1667, 0.3519], ["N", 0.3333, 0.5, 0.3519], ["N", 0.5, 0.8333, 0.3519], ["N", 0.5, 0.3333, 0.3519], ["N", 0.6667, 0.6667, 0.3519], ["N", 0.8333, 1.0, 0.3519], ["N", 0.6667, 0.1667, 0.3519], ["N", 0.8333, 0.5, 0.3519], ["N", 0.0, 0.8333, 0.3519], ["N", 1.0, 0.3333, 0.3519], ["H", 0.3333, 1.0, 0.3308], ["H", 0.1667, 0.1667, 0.3308], ["H", 0.3333, 0.5, 0.3308], ["H", 0.5, 0.8333, 0.3308], ["H", 0.6667, 0.6667, 0.3308], ["H", 0.6667, 0.1667, 0.3308], ["H", 0.8333, 0.5, 0.3308], ["H", 0.0, 0.8333, 0.3308], ["H", 1.0, 0.3333, 0.3308], ["Ga", 0.9992, 0.5017, 0.9985], ["Ga", 0.1654, 0.8328, 0.0006], ["Ga", 0.0049, 0.0038, 0.0022], ["Ga", 0.1689, 0.3368, 0.002], ["Ga", 0.3295, 0.6683, 0.9997], ["Ga", 0.3409, 0.1695, 0.0007], ["Ga", 0.5007, 0.5074, 0.0009], ["Ga", 0.6683, 0.8394, 0.0006], ["Ga", 0.5005, 0.0011, 0.0004], ["Ga", 0.666, 0.3326, 0.9994], ["Ga", 0.8345, 0.674, 0.0005], ["Ga", 0.8336, 0.1668, 0.9989], ["N", 0.1646, 0.6665, 0.0135], ["N", 0.3314, 0.0003, 0.0135], ["N", 0.173, 0.1711, 0.014], ["N", 0.3341, 0.5053, 0.014], ["N", 0.4982, 0.8321, 0.0131], ["N", 0.5032, 0.3398, 0.0129], ["N", 0.6679, 0.6714, 0.0138], ["N", 0.837, 0.0021, 0.0138], ["N", 0.668, 0.1688, 0.0134], ["N", 0.8323, 0.5034, 0.012], ["N", 0.0014, 0.8355, 0.0144], ["N", 0.0003, 0.3359, 0.0126], ["Ga", 0.1663, 0.6662, 0.0535], ["Ga", 0.3328, 0.9998, 0.0537], ["Ga", 0.1679, 0.1673, 0.0541], ["Ga", 0.3337, 0.5013, 0.0539], ["Ga", 0.4994, 0.8328, 0.0534], ["Ga", 0.5009, 0.3344, 0.0535], ["Ga", 0.6671, 0.6676, 0.0538], ["Ga", 0.8336, 0.0005, 0.0537], ["Ga", 0.6671, 0.167, 0.0534], ["Ga", 0.8333, 0.5004, 0.0529], ["Ga", 0.0002, 0.8333, 0.0541], ["Ga", 0.9994, 0.3336, 0.0531], ["N", 0.0, 0.5, 0.0669], ["N", 0.1667, 0.8333, 0.0669], ["N", 0.0, 0.0, 0.0669], ["N", 0.1667, 0.3333, 0.0669], ["N", 0.3333, 0.6667, 0.0669], ["N", 0.3333, 0.1667, 0.0669], ["N", 0.5, 0.5, 0.0669], ["N", 0.6667, 0.8333, 0.0669], ["N", 0.5, 0.0, 0.0669], ["N", 0.6667, 0.3333, 0.0669], ["N", 0.8333, 0.6667, 0.0669], ["N", 0.8333, 0.1667, 0.0669], ["Ga", 0.0, 0.5, 0.1073], ["Ga", 0.1667, 0.8333, 0.1073], ["Ga", 0.0, 0.0, 0.1073], ["Ga", 0.1667, 0.3333, 0.1073], ["Ga", 0.3333, 0.6667, 0.1073], ["Ga", 0.3333, 0.1667, 0.1073], ["Ga", 0.5, 0.5, 0.1073], ["Ga", 0.6667, 0.8333, 0.1073], ["Ga", 0.5, 0.0, 0.1073], ["Ga", 0.6667, 0.3333, 0.1073], ["Ga", 0.8333, 0.6667, 0.1073], ["Ga", 0.8333, 0.1667, 0.1073], ["N", 0.1667, 0.6667, 0.1206], ["N", 0.3333, 1.0, 0.1206], ["N", 0.1667, 0.1667, 0.1206], ["N", 0.3333, 0.5, 0.1206], ["N", 0.5, 0.8333, 0.1206], ["N", 0.5, 0.3333, 0.1206], ["N", 0.6667, 0.6667, 0.1206], ["N", 0.8333, 1.0, 0.1206], ["N", 0.6667, 0.1667, 0.1206], ["N", 0.8333, 0.5, 0.1206], ["N", 0.0, 0.8333, 0.1206], ["N", 1.0, 0.3333, 0.1206], ["Ga", 0.1667, 0.6667, 0.161], ["Ga", 0.3333, 1.0, 0.161], ["Ga", 0.1667, 0.1667, 0.161], ["Ga", 0.3333, 0.5, 0.161], ["Ga", 0.5, 0.8333, 0.161], ["Ga", 0.5, 0.3333, 0.161], ["Ga", 0.6667, 0.6667, 0.161], ["Ga", 0.8333, 1.0, 0.161], ["Ga", 0.6667, 0.1667, 0.161], ["Ga", 0.8333, 0.5, 0.161], ["Ga", 0.0, 0.8333, 0.161], ["Ga", 1.0, 0.3333, 0.161], ["N", 0.0, 0.5, 0.1742], ["N", 0.1667, 0.8333, 0.1742], ["N", 0.0, 0.0, 0.1742], ["N", 0.1667, 0.3333, 0.1742], ["N", 0.3333, 0.6667, 0.1742], ["N", 0.3333, 0.1667, 0.1742], ["N", 0.5, 0.5, 0.1742], ["N", 0.6667, 0.8333, 0.1742], ["N", 0.5, 0.0, 0.1742], ["N", 0.6667, 0.3333, 0.1742], ["N", 0.8333, 0.6667, 0.1742], ["N", 0.8333, 0.1667, 0.1742], ["Ga", 0.0, 0.5, 0.2147], ["Ga", 0.1667, 0.8333, 0.2147], ["Ga", 0.0, 0.0, 0.2147], ["Ga", 0.1667, 0.3333, 0.2147], ["Ga", 0.3333, 0.6667, 0.2147], ["Ga", 0.3333, 0.1667, 0.2147], ["Ga", 0.5, 0.5, 0.2147], ["Ga", 0.6667, 0.8333, 0.2147], ["Ga", 0.5, 0.0, 0.2147], ["Ga", 0.6667, 0.3333, 0.2147], ["Ga", 0.8333, 0.6667, 0.2147], ["Ga", 0.8333, 0.1667, 0.2147], ["N", 0.1667, 0.6667, 0.2279], ["N", 0.3333, 1.0, 0.2279], ["N", 0.1667, 0.1667, 0.2279], ["N", 0.3333, 0.5, 0.2279], ["N", 0.5, 0.8333, 0.2279], ["N", 0.5, 0.3333, 0.2279], ["N", 0.6667, 0.6667, 0.2279], ["N", 0.8333, 1.0, 0.2279], ["N", 0.6667, 0.1667, 0.2279], ["N", 0.8333, 0.5, 0.2279], ["N", 0.0, 0.8333, 0.2279], ["N", 1.0, 0.3333, 0.2279], ["H", 0.3333, 1.0, 0.249], ["H", 0.1667, 0.1667, 0.249], ["H", 0.3333, 0.5, 0.249], ["H", 0.5, 0.8333, 0.249], ["H", 0.6667, 0.6667, 0.249], ["H", 0.6667, 0.1667, 0.249], ["H", 0.8333, 0.5, 0.249], ["H", 0.0, 0.8333, 0.249], ["H", 1.0, 0.3333, 0.249], ["O", 0.5042, 0.5578, 0.9635], ["O", 0.5505, 0.838, 0.8415], ["Al", 0.3024, 0.644, 0.7781], ["O", 0.9875, 0.5046, 0.9604], ["O", 0.8784, 0.9835, 0.9197], ["O", 0.8586, 0.099, 0.8174], ["O", 0.9172, 0.3382, 0.6597], ["O", 0.7783, 0.3135, 0.8233], ["Al", 0.6676, 0.6964, 0.9475], ["O", 0.9068, 0.4976, 0.7764], ["O", 0.6404, 0.8982, 0.6614], ["Al", 0.766, 0.0039, 0.9413], ["Ca", 0.7042, 0.8818, 0.8018], ["Al", 0.2841, 0.2988, 0.6326], ["O", 0.816, 0.3115, 0.9138], ["Al", 0.2372, 0.882, 0.6828], ["Al", 0.5312, 0.9184, 0.7451], ["O", 0.7818, 0.5306, 0.9254], ["Al", 0.6859, 0.1563, 0.9005], ["O", 0.3888, 0.2246, 0.7382], ["O", 0.5194, 0.1337, 0.9148], ["O", 0.9608, 0.2588, 0.7712], ["O", 0.6442, 0.6737, 0.9127], ["Al", 0.7102, 0.614, 0.846], ["O", 0.8764, 0.1927, 0.7159], ["O", 0.7039, 0.8159, 0.6172], ["Al", 0.1121, 0.2331, 0.8519], ["Al", 0.7526, 0.2316, 0.642], ["Al", 0.1148, 0.5105, 0.8363], ["O", 0.4331, 0.7378, 0.7495], ["Al", 0.6514, 0.5231, 0.9047], ["O", 0.4039, 0.6504, 0.6926], ["Al", 0.0759, 0.4292, 0.6397], ["Al", 0.2275, 0.5991, 0.6913], ["O", 0.107, 0.0746, 0.7119], ["O", 0.1884, 0.1794, 0.9162], ["O", 0.1772, 0.9362, 0.7574], ["Ca", 0.8985, 0.492, 0.881], ["O", 0.6598, 0.3246, 0.961], ["Al", 0.7867, 0.4251, 0.7472], ["Al", 0.0342, 0.4385, 0.7756], ["O", 0.4643, 0.3895, 0.7879], ["O", 0.1372, 0.9427, 0.6638], ["O", 0.3781, 0.7297, 0.6134], ["O", 0.2847, 0.3083, 0.8648], ["O", 0.3577, 0.1896, 0.9613], ["O", 0.3199, 0.0103, 0.7061], ["O", 0.1827, 0.8379, 0.616], ["O", 0.6634, 0.6893, 0.7772], ["Al", 0.3145, 0.9489, 0.7806], ["O", 0.8355, 0.1485, 0.9624], ["O", 0.0619, 0.0148, 0.965], ["O", 0.1405, 0.1929, 0.8186], ["O", 0.3108, 0.4755, 0.9143], ["O", 0.3002, 0.8336, 0.9215], ["O", 0.99, 0.5672, 0.8369], ["O", 0.5583, 0.9615, 0.7094], ["Al", 0.8092, 0.1686, 0.7504], ["O", 0.1634, 0.5475, 0.7521], ["O", 0.8921, 0.4636, 0.7176], ["O", 0.7976, 0.1158, 0.6208], ["O", 0.7228, 0.3251, 0.6168], ["Al", 0.4671, 0.9648, 0.9302], ["Al", 0.8362, 0.2131, 0.8387], ["O", 0.4867, 0.3646, 0.9143], ["O", 0.7356, 0.1299, 0.8685], ["O", 0.6336, 0.989, 0.9178], ["O", 0.6548, 0.7215, 0.7198], ["Al", 0.4729, 0.643, 0.7248], ["O", 0.2753, 0.7799, 0.7908], ["O", 0.0171, 0.0697, 0.8691], ["O", 0.1494, 0.3378, 0.6191], ["O", 0.3121, 0.0258, 0.8118], ["Ca", 0.4933, 0.6705, 0.6483], ["Al", 0.0039, 0.8443, 0.9489], ["Al", 0.1604, 0.8136, 0.8988], ["Ca", 0.3641, 0.2416, 0.8225], ["O", 0.0616, 0.8899, 0.9147], ["O", 0.2921, 0.1492, 0.6169], ["Al", 0.2416, 0.0681, 0.73], ["Ca", 0.154, 0.298, 0.732], ["O", 0.7334, 0.5511, 0.8144], ["Al", 0.5356, 0.9636, 0.6736], ["O", 0.6201, 0.1422, 0.6657], ["O", 0.1166, 0.7876, 0.9636], ["O", 0.0226, 0.3335, 0.8513], ["O", 0.5362, 0.5719, 0.8378], ["Al", 0.1964, 0.1789, 0.9517], ["O", 0.1167, 0.4249, 0.6987], ["O", 0.4257, 0.6288, 0.8], ["O", 0.0755, 0.1124, 0.762], ["O", 0.7086, 0.9879, 0.7564], ["O", 0.28, 0.6272, 0.9614], ["O", 0.214, 0.3373, 0.9649], ["O", 0.4543, 0.0079, 0.7581], ["Al", 0.7314, 0.6745, 0.7463], ["O", 0.4371, 0.4535, 0.6204], ["O", 0.3571, 0.871, 0.6589], ["O", 0.3947, 0.4726, 0.737], ["Al", 0.4371, 0.6597, 0.8364], ["Al", 0.1553, 0.6684, 0.9427], ["O", 0.1504, 0.4932, 0.8023], ["Al", 0.0017, 0.1259, 0.7946], ["O", 0.834, 0.7313, 0.9635], ["Al", 0.792, 0.9637, 0.6399], ["O", 0.2128, 0.5838, 0.6544], ["O", 0.4793, 0.9935, 0.9645], ["Al", 0.2478, 0.7317, 0.6333], ["O", 0.6731, 0.8474, 0.962], ["Al", 0.4755, 0.3889, 0.7522], ["Al", 0.8265, 0.4191, 0.941], ["O", 0.9129, 0.7767, 0.7451], ["Al", 0.9371, 0.3538, 0.6987], ["O", 0.7022, 0.5031, 0.8722], ["Al", 0.5077, 0.252, 0.9381], ["O", 0.2772, 0.6251, 0.8502], ["Ca", 0.7274, 0.9059, 0.874], ["O", 0.8142, 0.7893, 0.8521], ["O", 0.7074, 0.2479, 0.7504], ["O", 0.1849, 0.872, 0.8659], ["Al", 0.0898, 0.0723, 0.6767], ["O", 0.0666, 0.6376, 0.9108], ["Ca", 0.072, 0.6902, 0.7399], ["Al", 0.3226, 0.3413, 0.8993], ["O", 0.9394, 0.9302, 0.7967], ["Ca", 0.0369, 0.914, 0.8374], ["Ca", 0.7758, 0.952, 0.7058], ["Al", 0.8454, 0.4838, 0.8131], ["Al", 0.552, 0.5601, 0.8], ["O", 0.665, 0.4845, 0.744], ["Ca", 0.538, 0.1617, 0.7181], ["Al", 0.3313, 0.5062, 0.9483], ["O", 0.06, 0.541, 0.6154], ["O", 0.0078, 0.9735, 0.6157], ["Ca", 0.3388, 0.8625, 0.8377], ["O", 0.2183, 0.2323, 0.6639], ["Al", 0.0129, 0.9307, 0.7647], ["Al", 0.0335, 0.0298, 0.9026], ["O", 0.1654, 0.7167, 0.6976], ["O", 0.9161, 0.0105, 0.6663], ["Al", 0.1557, 0.9763, 0.6288]]}, "definitions": "The barrier for holes is the channel's valence edge less the insulator's, and that for electrons is the insulator's conduction edge less the channel's. By our own rule, the glass's valence edge passes over one filled level for every 20 anions, which in oxides usually puts it 0.2 to 0.7 eV under the highest, and with nitrogen can put it further. Its conduction edge passes over up to as many empty levels that are spread over fewer than ten atoms.", "run_times": ["r²SCAN and HSE06 on the channel's crystal (4 atoms): 11 s on 16 vCPUs (Intel Xeon).", "melt, quench and vibrations of the glass with PET-MAD, 6 runs (120 atoms): 2,624 to 3,227 s each on 4 vCPUs (AMD EPYC).", "r²SCAN relaxation of the glass in the DFT code, 6 runs (120 atoms): 98 to 275 s each on 16 vCPUs (AMD EPYC).", "levels of the glass in the DFT code, once with HSE06 and twice with dielectric-dependent PBE0, 6 runs (120 atoms): 168 to 495 s each on 16 vCPUs (AMD EPYC, Intel Xeon).", "melt and quench of the insulator on the channel with PET-MAD, 10 runs (309 atoms): 784 to 3,010 s each on 16 vCPUs (AMD EPYC, Intel Xeon).", "r²SCAN relaxation of the stack in the DFT code, 10 runs (399 atoms): 341 to 1,289 s each on 16 vCPUs (AMD EPYC, Intel Xeon)."]}